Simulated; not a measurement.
{"formula": "Y2MgFe", "space_group": "P4/mmm", "property": "plasma frequency and Fermi velocity", "method": {"name": "r²SCAN", "program": "The DFT code and BoltzTraP2 26.3.1", "known_error": "In our tests on 28 metals, its plasma frequencies missed the measured ones by 13% in the median and were mostly too high, most of all in the magnets Fe and FeSn, at 1.7 and 2.6 times the measured."}, "notes": ["BoltzTraP2 interpolated the bands from 343 irreducible k-points. The sums over the Fermi surface are at 300 K, without spin–orbit coupling. The plasma frequency is Drude's, unscreened. All electrons are taken to have one mean free path λ, which isn't calculated. Correlations that make electrons heavier are left out.", "These are the figures of the magnetic order that is given, and can change much with that order.", "The remaining notes are on the crystal's structure and ground state.", "r²SCAN puts the magnetic metals Cr, Fe and Co too low in energy beside many of their compounds, so one that has been made can seem unstable, most of all where that element is among its competing phases.", "r²SCAN can give a metal moments that are too large, or that the real one lacks, and can choose the wrong order."], "caution": "The crystal's structure or ground state is in some doubt; see the notes after the results.", "values": {"plasma_frequency_eV": 3.32, "rms_fermi_velocity_1e5_m_per_s": 3.94, "resistivity_times_mean_free_path_1e-16_ohm_m2": 20.5, "lowest_plasma_frequency_eV": 2.73, "highest_plasma_frequency_eV": 3.58, "resistivity_times_mean_free_path_along_best_axis_1e-16_ohm_m2": 18.3, "resistivity_times_mean_free_path_along_worst_axis_1e-16_ohm_m2": 27.0, "spin_polarisation_of_current_percent": 62}, "structure": {"cell": {"a": 3.544, "c": 7.825}, "sites": [["Y", "2g", 0, 0, 0.2911], ["Mg", "1c", 0.5, 0.5, 0], ["Fe", "1d", 0.5, 0.5, 0.5]], "relaxed_in": "r²SCAN", "starting_structure": "a calculated one from the Alexandria database"}, "ground_state": {"method": "r²SCAN", "program": "dft", "energy_above_hull_meV_per_atom": 110, "magnetic_order": "ferromagnetic"}, "notes_on_the_results": {"notes": ["The plasma frequency is 3.58 eV in the ab plane and 2.73 along c, with a root mean square of 3.32.", "The resistivity times λ is 18.3 × 10⁻¹⁶ Ω m² in the ab plane and 27.0 along c, with a harmonic mean of 20.5.", "The mean plasma frequency is 2.99 eV for the majority spin and 1.45 eV for the minority spin, which add in squares. In these sums the two spins have 0.32 and 0.35 states per eV and atom, with root-mean-square velocities of 5.13 and 2.38 × 10⁵ m/s. With one relaxation time, the current's spin polarisation is 62%, in favour of the majority spin.", "The remaining notes are on the crystal's structure and ground state.", "In its magnetic order, a distortion strains the crystal by up to 1.8%, which is averaged out in the structure that is given.", "The search for the ground state has two passes, and its times and messages cover both. That descent is used where it ends clearly lower. The competing phases had no such descent, so a magnetic one may have a lower state too, which would raise the crystal against it.", "The filling of the orbitals can lower the symmetry, and so split sites and k-points that would be equivalent. The space group, polarity and names of k-points here are those of the structure with any slight distortion averaged out. To within 0.01 Å, the relaxed atoms themselves have the space group Pmmm."]}, "run_times": {"this_property": ["r²SCAN single point with band energies, 3 runs (4 atoms, 2,028 k-points, spin-polarised): from 45 s (bands at 140 k-points) to 70 s (bands at 320 k-points) on 4 vCPUs (Intel Xeon), summing to 2.9 min.", "BoltzTraP2, band interpolation and Boltzmann transport, 2 runs (4 atoms, 9 bands): 9 s (343 irreducible k-points) and 10 s (140 irreducible k-points) on 4 vCPUs (AMD EPYC).", "Together these used 13 vCPU-minutes."]}}